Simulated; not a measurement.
{"formula": "Na2SrGeI6", "space_group": "R3", "property": "relaxed structure and formation energy", "method": {"name": "r²SCAN+rVV10", "program": "our DFT code"}, "notes": ["A learned potential took the relaxation's first steps, and DFT finished it. No distortion of lower symmetry was looked for, except any that an order of spins or orbitals brings, so the crystal may be unstable against one.", "The values with spin–orbit coupling rest on a further run, with no atom moved. All the others leave it out. In our tests on six compounds, our DFT code and VASP differed by 0.01 eV per atom on average in the coupling's effect on the formation energy.", "The hull is built from a list of measured and predicted phases of these elements, in the same method. Most of those were relaxed by a learned potential and then loosely by DFT, which in a few left the potential's cell as it was.", "A label such as Na1 counts that element's sites, in the structure's order.", "Our list of phases has no other structure of this formula, so none was compared.", "The gap of a halide in r²SCAN+rVV10 is typically 25 to 35% too narrow, by our tests.", "With spin–orbit coupling a gap in r²SCAN+rVV10 is usually too narrow, so it needn't be nearer the real one than the gap without."], "values": {"formation_energy_eV_per_atom": -1.216, "energy_above_hull_meV_per_atom": 48, "cohesive_energy_eV_per_atom": 2.92, "band_gap_eV": 3.27, "gap_is_direct": false, "least_direct_gap_eV": 3.33, "density_g_per_cm3": 4.19, "volume_Å3_per_atom": 38.36, "magnetic_order": "none", "formation_energy_with_spin_orbit_eV_per_atom": -1.201, "band_gap_with_spin_orbit_eV": 3.07, "least_direct_gap_with_spin_orbit_eV": 3.13, "dimensions_of_bonding": 3, "is_polar": true, "nearest_neighbours_Å": {"Ge–I": 3.02, "Na–I": 3.1, "Sr–I": 3.24}, "neighbours": {"Na1": "6 I (3 at 3.10 and 3 at 3.22 Å) [NaI₆ octahedron, angles 83 to 98°]", "Na2": "6 I (3 at 3.14 and 3 at 3.23 Å) [NaI₆ octahedron, angles 79 to 98°]", "Sr": "6 I (3 at 3.24 and 3 at 3.30 Å) [SrI₆ octahedron, angles 85 to 97°]", "Ge": "6 I at 3.02 Å [GeI₆ octahedron, angles 86 to 94°]", "I1": "1 Ge at 3.02 Å, 2 Na at 3.10 and 3.23 Å and 1 Sr at 3.24 Å", "I2": "1 Ge at 3.02 Å, 2 Na at 3.14 and 3.22 Å and 1 Sr at 3.30 Å"}, "lowest_mixture_of_other_formulas": [{"formula": "NaI", "space_group": "Fm-3m", "share_of_atoms": 0.4, "formation_energy_eV_per_atom": -1.472, "structure_is_from": "the Materials Project"}, {"formula": "GeI2", "space_group": "R-3m", "share_of_atoms": 0.3, "formation_energy_eV_per_atom": -0.307, "structure_is_from": "the Materials Project"}, {"formula": "SrI2", "space_group": "Pnma", "share_of_atoms": 0.3, "formation_energy_eV_per_atom": -1.944, "structure_is_from": "the Materials Project"}], "energy_above_that_mixture_meV_per_atom": 48}, "structure": {"cell": {"a": 7.854, "c": 21.54}, "sites": [["Na", "3a", 0, 0, 0], ["Na", "3a", 0, 0, 0.494], ["Sr", "3a", 0, 0, 0.186], ["Ge", "3a", 0, 0, 0.6813], ["I", "9b", 0.0085, 0.7007, 0.5954], ["I", "9b", 0.0148, 0.3313, 0.7566]], "relaxed_in": "r²SCAN+rVV10", "before_relaxation": {"source": "a calculated one from the Alexandria database", "space_group": "R3", "cell": {"a": 8.044, "c": 21.747}, "sites": [["Na", "3a", 0, 0, 0], ["Na", "3a", 0, 0, 0.4937], ["Sr", "3a", 0, 0, 0.1899], ["Ge", "3a", 0, 0, 0.685], ["I", "9b", 0.0011, 0.7023, 0.5992], ["I", "9b", 0.0236, 0.3343, 0.7602]]}}, "notes_on_the_results": {"notes": ["Through its 6 I, Na1 shares a face with 1 Sr, edges with 3 Ge, and corners with 6 Na (Na–I–Na 128 to 136°) and 3 Sr. Through its 6 I, Na2 shares a face with 1 Ge, edges with 3 Sr, and corners with 6 Na (Na–I–Na 128 to 136°) and 3 Ge. Through its 6 I, Sr shares a face with 1 Na, edges with 3 Na, and corners with 3 Na and 6 Ge. Through its 6 I, Ge shares a face with 1 Na, edges with 3 Na, and corners with 3 Na and 6 Sr.", "The formation energy is relative to bcc Na, fcc Sr (ferromagnetic in r²SCAN+rVV10, unlike the real metal; the moments lower that metal by about 8 meV per Sr atom), diamond Ge and solid I₂.", "No moments survive from a start with parallel spins.", "The band gap is indirect, from a point near k = (0.25, 0, 0.02) to the zone-boundary point k = (0.5, 0, 0.5). At their nearest, the two edges' k-points lie 0.27 Å⁻¹ apart. The least direct gap lies at a point near k = (0.29, 0.08, 0.34). Here k is in the reciprocal axes of the conventional cell."], "on_the_method": {"known_error": "On compounds with a large volume per atom in our tests, it missed measured formation enthalpies by 0.06 eV per atom and volumes by 1.7% on average. Its competing phases and elements may have used any of our builds. Put on one zero, their energies agreed within 0.13 meV per atom in nine of ten, but about one magnetic run in fifty ended in another state."}}, "run_times": {"relaxation_and_ground_state": ["The learned potential PET-MAD, first guess at the structure, which DFT may not use (10 atoms): 14 s on 4 vCPUs (AMD EPYC).", "Our DFT code, r²SCAN+rVV10 single point, 2 runs (10 atoms): 6 s (16 k-points) and 22 s (3×3×3 k-mesh, spin-polarised) on 4 vCPUs (Intel Xeon).", "Our DFT code, r²SCAN+rVV10 relaxation (10 atoms, 3×3×3 k-mesh, 6 steps): 41 s on 4 vCPUs (Intel Xeon).", "Our DFT code, r²SCAN+rVV10 relaxation (10 atoms, 100 k-points, 2 steps): 18 s on 16 vCPUs (Intel Xeon).", "Our DFT code, r²SCAN+rVV10 single point with band energies, 3 runs (10 atoms, 3×3×3 k-mesh): from 23 s (bands at 42 k-points) to 30 s (bands at 74 k-points) on 16 vCPUs (Intel Xeon), summing to 82 s.", "Our DFT code, r²SCAN+rVV10+SOC single point with band energies, 2 runs (10 atoms, 16 k-points): 25 s (bands at 12 k-points) and 25 s (with a search for the band edges over many further k-points) on 16 vCPUs (Intel Xeon).", "Together these used 46 vCPU-minutes."]}}